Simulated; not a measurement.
{"material": "amorphous SiO₂/largely crystalline HfO₂ with an oxide layer of 50% Al and 50% Ra", "family": "dipole layers between amorphous silica and largely crystalline hafnia", "design": {"dopant": "Ra", "codopant": "Al", "share": 50}, "added_cations_1e14_per_cm2": {"Al": 3.63, "Ra": 3.63}, "method": "Learned potentials made this structure. NEP89 quenched the two films, and PET-MAD relaxed them, and then, with every mass set to 25 u, melted the middle of the stack at 5000 K, held it at 3200 K for 4.5 ps, cooled it to 1400 K in 9 ps and then to 100 K, and relaxed it. r²SCAN at 500 eV (PAW, Γ point, dipole correction) then relaxed it for up to 12 steps, towards 0.12 eV/Å. Atoms tagged 0 stayed where the potentials put them, and those tagged 2 moved as one body. The undoped stacks' and crystalline oxides' values were calculated beforehand in the DFT code, with the same PAW files. A threshold shift is the vacuum step of a blank, which is the same stack with a layer of HfO₂, less this stack's.", "check_against_measurements": "This method missed its check: for six elements, differences between mean shifts were 0.32 V off, where 0.25 was allowed and predicting no change gives 0.44. That supports a large change's direction, and not its size. The other quantities are unchecked. Measured with Al alone, in other stacks: +40 mV for each 10¹⁴/cm² (Suarez-Segovia et al., IEEE Electron Device Letters), and +0.12 V for 0.56 nm of its oxide (Zheng et al., IEEE Transactions on Electron Devices, 2022). No measured shift was compared for Ra.", "limits": "There is no silicon channel, gate metal or fixed charge, and the layer was put at the interface by hand. The potentials have no explicit long-range electrostatics. PET-MAD's energies favour large dipoles more than r²SCAN's do, so it probably exaggerates differences between layers. The slab's free faces can set its gap. The melt's height is fixed by an assumed volume for each oxide, which the added thickness mostly repeats.", "note": "This is one small glass. Its step scatters from glass to glass by 0.6 to 1.2 V, depending on the layer, so only the mean of many is a prediction. A state's shares are as the DFT code divides it among the atoms, and another division would give other shares.", "zero_of_the_shifts": "The blank only adds HfO₂ to HfO₂, which should shift nothing, yet its vacuum step lies 0.26 ± 0.05 V from that of the stack with no layer, for an unknown cause. So the zero of these shifts is unsure by about that much, and those from the blank were mostly more negative than the measured ones.", "threshold_shift_of_all_cells_V": {"mean": -0.494, "standard_error": 0.077, "cells": 127, "mean_from_the_stack_with_no_layer": -0.227}, "r2SCAN": {"vacuum_step_hafnia_less_silica_eV": -1.061, "slab_gap_eV": 3.887, "highest_filled_state_shares": {"Si": 0.04, "O": 0.89, "Hf": 0.0, "Ra": 0.07, "Al": 0.0}, "lowest_empty_state_shares": {"Si": 0.01, "O": 0.44, "Hf": 0.48, "Ra": 0.05, "Al": 0.02}, "threshold_shift_V": -0.914, "largest_force_left_eV_per_angstrom": 0.074, "dopants": {"Al": {"effective_coordination_number": 4.2, "oxygen_bond_angstrom": 1.775, "share_of_its_oxygens_on_Si": 0.5, "share_of_its_oxygens_on_Hf": 0.56}, "Ra": {"effective_coordination_number": 5.97, "oxygen_bond_angstrom": 2.818, "share_of_its_oxygens_on_Si": 0.48, "share_of_its_oxygens_on_Hf": 0.57}}, "Si_O_Si_bridges": 43, "oxygens_on_one_Si": 10, "O_O_bonds": 0}, "structure_from_the_learned_potentials": {"cell_angstrom": [10.5, 10.5, 29.0], "elements": "Si Si O O O Si O Si Si O O Si O O Si O O O O O O Si O O Si Si Si Si O O O Si O O O O Si O Si O O O O O Si O O O Si O O Si O Si O O Si O O O Si O Si O O O O O Si O Si O O O O Hf O Hf O Hf O O Hf O Hf Hf O O Hf O O O Hf O Hf O Hf O O O Hf O Hf O Hf Hf O Hf O O O O O O O O O O O O Hf O O O O Hf Hf O O Hf O O O Hf Hf Hf O Hf O O Hf O O O O Ra Ra O O O Ra Al O O O Ra Al O Al Al O O", "tags": "011011000100011110110110101111011001110111111100100100111010000011000100212111112222122221121212211111221112212111212121221212121222212221112211111111111111111111", "positions_angstrom": [[5.265, 9.789, 6.158], [7.497, 5.798, 9.189], [4.584, 6.82, 11.927], [4.364, 3.748, 6.562], [8.52, 5.229, 10.325], [3.603, 6.188, 13.015], [2.082, 4.79, 7.213], [4.171, 7.804, 8.171], [0.012, 1.104, 6.884], [6.184, 8.794, 11.401], [4.382, 6.175, 7.89], [0.307, 8.926, 5.893], [2.952, 1.602, 7.367], [9.388, 2.19, 13.457], [10.213, 7.686, 11.053], [7.137, 1.727, 18.016], [10.044, 5.159, 13.903], [5.263, 8.869, 7.535], [10.405, 3.62, 11.327], [9.147, 9.974, 14.108], [6.665, 4.502, 8.683], [5.376, 7.653, 10.726], [1.789, 2.931, 9.104], [0.81, 10.486, 5.996], [8.5, 0.917, 13.937], [8.231, 9.89, 6.13], [1.262, 10.149, 12.429], [9.58, 6.692, 13.851], [3.365, 2.401, 11.968], [0.645, 1.074, 11.873], [0.596, 0.721, 8.383], [6.454, 1.616, 11.792], [2.059, 5.89, 12.791], [3.448, 6.298, 5.522], [4.139, 8.991, 5.232], [9.297, 7.352, 12.387], [3.582, 0.908, 11.303], [7.044, 2.416, 10.507], [2.056, 1.378, 8.701], [4.233, 4.657, 13.268], [9.375, 8.2, 9.753], [2.914, 10.29, 12.267], [6.384, 6.718, 9.876], [5.827, 2.727, 12.841], [10.098, 4.841, 10.265], [5.187, 0.736, 11.286], [1.498, 8.148, 5.102], [10.365, 4.466, 8.689], [0.199, 2.517, 12.506], [6.758, 9.815, 5.471], [2.825, 8.132, 7.312], [6.024, 3.335, 9.578], [8.307, 6.558, 7.982], [2.994, 7.885, 5.705], [4.132, 8.059, 9.745], [2.914, 0.674, 9.86], [4.553, 3.504, 12.17], [8.932, 0.849, 6.521], [0.73, 8.876, 11.56], [9.318, 9.075, 5.204], [3.603, 5.219, 6.782], [0.397, 2.699, 6.774], [4.455, 2.186, 7.169], [5.073, 0.924, 6.332], [4.989, 3.996, 10.684], [0.377, 6.242, 10.634], [5.297, 2.321, 8.568], [10.45, 8.149, 7.311], [1.056, 3.74, 7.883], [8.193, 6.799, 14.709], [9.045, 8.014, 8.141], [8.076, 9.159, 7.563], [2.088, 5.766, 23.838], [0.3, 10.027, 18.413], [9.083, 5.766, 23.835], [9.32, 8.59, 18.525], [5.505, 10.276, 16.264], [3.992, 5.941, 19.783], [0.586, 4.791, 18.334], [7.229, 0.34, 19.764], [9.076, 2.956, 23.894], [2.082, 0.515, 23.844], [0.334, 1.807, 23.472], [0.338, 0.554, 21.889], [2.215, 7.198, 15.718], [9.09, 9.644, 22.375], [9.088, 0.517, 23.846], [0.333, 3.28, 22.086], [3.835, 7.055, 23.471], [7.219, 4.535, 18.119], [5.614, 7.102, 19.148], [5.585, 8.205, 23.898], [7.503, 6.084, 19.624], [5.581, 0.515, 23.831], [2.014, 8.831, 18.497], [7.343, 0.548, 21.888], [2.086, 4.393, 22.367], [0.622, 2.169, 18.057], [0.488, 7.46, 18.157], [2.077, 2.013, 20.176], [7.206, 3.18, 19.598], [5.493, 9.791, 20.07], [9.08, 4.391, 22.369], [7.321, 5.802, 21.888], [0.575, 6.124, 19.753], [3.855, 0.884, 19.753], [1.269, 3.085, 13.594], [5.578, 4.395, 22.371], [2.088, 2.957, 23.895], [9.227, 7.144, 20.048], [2.085, 8.208, 23.897], [6.16, 7.61, 16.31], [2.128, 9.973, 20.205], [1.524, 9.081, 16.283], [7.34, 8.526, 22.086], [8.817, 1.862, 19.897], [5.58, 5.763, 23.849], [8.209, 6.899, 17.838], [3.823, 0.546, 21.883], [8.736, 4.532, 20.222], [5.586, 9.637, 22.368], [5.578, 2.956, 23.895], [3.483, 7.597, 17.246], [3.836, 8.522, 22.078], [7.312, 9.635, 18.037], [3.83, 1.806, 23.464], [2.137, 3.413, 18.701], [3.832, 3.27, 22.07], [5.733, 1.85, 20.123], [7.334, 7.055, 23.473], [0.338, 8.526, 22.076], [0.34, 5.803, 21.884], [7.328, 3.276, 22.076], [0.25, 1.028, 19.758], [0.338, 7.059, 23.466], [2.087, 9.643, 22.369], [3.839, 5.799, 21.887], [5.294, 8.709, 17.798], [3.609, 2.125, 18.091], [5.752, 4.682, 20.258], [7.331, 1.809, 23.467], [9.09, 8.205, 23.898], [2.175, 4.719, 20.314], [3.733, 7.114, 14.38], [8.983, 9.808, 20.202], [9.515, 3.737, 16.638], [6.199, 8.829, 13.765], [7.424, 0.711, 12.694], [7.774, 1.297, 15.348], [1.86, 5.244, 15.533], [5.307, 4.859, 16.307], [7.921, 7.556, 16.261], [0.286, 7.531, 14.624], [3.701, 9.98, 18.175], [3.634, 4.847, 18.202], [3.006, 0.889, 15.738], [1.266, 4.797, 13.919], [9.15, 8.844, 16.397], [10.47, 9.242, 15.162], [6.998, 0.543, 16.747], [1.148, 10.083, 14.03], [2.38, 7.233, 19.792]]}, "structure_after_r2SCAN": {"cell_angstrom": [10.5, 10.5, 29.0], "elements": "Si Si O O O Si O Si Si O O Si O O Si O O O O O O Si O O Si Si Si Si O O O Si O O O O Si O Si O O O O O Si O O O Si O O Si O Si O O Si O O O Si O Si O O O O O Si O Si O O O O Hf O Hf O Hf O O Hf O Hf Hf O O Hf O O O Hf O Hf O Hf O O O Hf O Hf O Hf Hf O Hf O O O O O O O O O O O O Hf O O O O Hf Hf O O Hf O O O Hf Hf Hf O Hf O O Hf O O O O Ra Ra O O O Ra Al O O O Ra Al O Al Al O O", "tags": "011011000100011110110110101111011001110111111100100100111010000011000100212111112222122221121212211111221112212111212121221212121222212221112211111111111111111111", "positions_angstrom": [[5.265, 9.789, 6.158], [7.489, 5.804, 9.2], [4.431, 6.845, 11.937], [4.364, 3.748, 6.562], [8.521, 5.234, 10.321], [3.464, 6.129, 12.989], [2.082, 4.79, 7.213], [4.171, 7.804, 8.171], [0.012, 1.104, 6.884], [6.17, 8.718, 11.529], [4.382, 6.175, 7.89], [0.307, 8.926, 5.893], [2.952, 1.602, 7.367], [9.304, 2.14, 13.194], [10.214, 7.708, 11.007], [7.091, 2.009, 17.75], [9.912, 5.142, 13.776], [5.263, 8.869, 7.535], [10.444, 3.65, 11.265], [9.223, 9.959, 13.836], [6.665, 4.502, 8.683], [5.364, 7.623, 10.784], [1.801, 2.93, 9.098], [0.81, 10.486, 5.996], [8.48, 0.842, 13.739], [8.231, 9.89, 6.13], [1.267, 10.172, 12.313], [9.478, 6.69, 13.77], [3.345, 2.422, 11.877], [0.699, 1.093, 11.707], [0.596, 0.721, 8.383], [6.435, 1.591, 11.722], [1.975, 5.716, 12.65], [3.448, 6.298, 5.522], [4.139, 8.991, 5.232], [9.302, 7.354, 12.305], [3.577, 0.934, 11.225], [7.053, 2.418, 10.473], [2.056, 1.378, 8.701], [4.226, 4.65, 13.247], [9.355, 8.239, 9.731], [2.933, 10.298, 12.182], [6.371, 6.696, 9.914], [5.789, 2.681, 12.781], [10.104, 4.877, 10.243], [5.169, 0.726, 11.188], [1.498, 8.148, 5.102], [10.365, 4.466, 8.689], [0.178, 2.492, 12.389], [6.758, 9.815, 5.471], [2.825, 8.132, 7.312], [6.027, 3.341, 9.57], [8.307, 6.558, 7.982], [2.994, 7.885, 5.705], [4.164, 8.061, 9.742], [2.924, 0.632, 9.8], [4.542, 3.51, 12.134], [8.932, 0.849, 6.521], [0.768, 8.879, 11.467], [9.318, 9.075, 5.204], [3.603, 5.219, 6.782], [0.397, 2.699, 6.774], [4.455, 2.186, 7.169], [5.073, 0.924, 6.332], [4.996, 4.021, 10.662], [0.383, 6.283, 10.542], [5.297, 2.321, 8.568], [10.45, 8.149, 7.311], [1.056, 3.74, 7.883], [8.109, 6.787, 14.631], [9.045, 8.014, 8.141], [8.076, 9.159, 7.563], [1.96, 6.091, 23.554], [0.189, 10.243, 18.129], [8.956, 6.091, 23.55], [9.204, 8.826, 18.239], [5.336, 10.648, 16.129], [3.84, 6.268, 19.47], [0.357, 4.954, 18.104], [7.162, 0.64, 19.478], [8.949, 3.281, 23.61], [1.955, 0.84, 23.56], [0.207, 2.132, 23.188], [0.211, 0.879, 21.604], [1.969, 7.146, 15.844], [8.962, 9.97, 22.09], [8.961, 0.842, 23.562], [0.206, 3.605, 21.802], [3.708, 7.38, 23.186], [7.116, 4.823, 17.877], [5.494, 7.415, 18.918], [5.457, 8.53, 23.613], [7.346, 6.38, 19.337], [5.453, 0.84, 23.546], [1.906, 9.084, 18.292], [7.216, 0.873, 21.604], [1.959, 4.718, 22.083], [0.645, 2.322, 17.663], [0.416, 7.619, 17.834], [1.942, 2.338, 19.896], [7.12, 3.479, 19.336], [5.399, 10.111, 19.76], [8.953, 4.716, 22.084], [7.194, 6.127, 21.604], [0.396, 6.331, 19.472], [3.763, 1.235, 19.473], [1.178, 3.029, 13.558], [5.451, 4.72, 22.087], [1.96, 3.282, 23.611], [9.115, 7.426, 19.756], [1.958, 8.533, 23.612], [6.02, 8.026, 15.987], [1.95, 10.307, 19.95], [1.463, 9.153, 16.096], [7.212, 8.851, 21.801], [8.766, 2.158, 19.608], [5.453, 6.088, 23.565], [7.977, 7.235, 17.588], [3.696, 0.871, 21.599], [8.623, 4.848, 19.976], [5.459, 9.962, 22.083], [5.45, 3.281, 23.611], [3.416, 7.828, 17.165], [3.709, 8.847, 21.793], [7.244, 9.917, 17.771], [3.703, 2.131, 23.18], [2.005, 3.715, 18.396], [3.705, 3.595, 21.786], [5.642, 2.155, 19.851], [7.207, 7.38, 23.188], [0.211, 8.851, 21.791], [0.212, 6.128, 21.599], [7.2, 3.601, 21.792], [0.183, 1.282, 19.453], [0.211, 7.384, 23.182], [1.96, 9.968, 22.085], [3.712, 6.124, 21.602], [5.163, 9.046, 17.582], [3.556, 2.475, 17.872], [5.611, 4.992, 19.977], [7.203, 2.134, 23.182], [8.963, 8.53, 23.614], [2.054, 5.007, 20.025], [3.459, 7.01, 14.387], [8.879, 10.093, 19.922], [9.306, 3.792, 16.336], [5.187, 9.245, 13.687], [7.32, 0.616, 12.606], [7.846, 1.304, 15.165], [1.64, 5.187, 15.467], [5.256, 5.304, 16.046], [7.768, 7.836, 15.968], [0.218, 7.505, 14.547], [3.535, 10.282, 17.963], [3.431, 5.207, 17.877], [2.625, 1.207, 15.698], [1.121, 4.76, 13.837], [9.092, 9.008, 16.146], [10.462, 9.275, 14.96], [6.897, 0.784, 16.526], [1.168, 10.137, 13.899], [2.197, 7.52, 19.604]]}, "run_times": ["melt and quench of 2 cells with the learned potential PET-MAD, 64 runs (162 atoms): 1,942 to 4,843 s each on 4 vCPUs (AMD EPYC, Intel Xeon).", "r²SCAN relaxation, 128 runs (162 atoms): 213 to 3,487 s each on 16 vCPUs (AMD EPYC, Intel Xeon).", "HSE06 single point, 4 runs (162 atoms): 489 to 642 s each on 16 vCPUs (AMD EPYC)."]}